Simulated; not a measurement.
{"formula": "C15H12S4", "space_group": "P2_12_12", "property": "band gap", "method": {"name": "HSE06, without phonons or spin–orbit coupling, but for the values that name the coupling", "program": "dft", "known_error": ""}, "notes": ["Coordinates of k are in the reciprocal axes of the conventional cell."], "values": {"band_gap_eV": 2.57, "gap_type": "indirect", "valence_top_at": "Γ", "conduction_bottom_at": "zone-boundary point k = (0, 0, 0.5)", "least_direct_gap_eV": 2.69, "least_direct_gap_at": "zone-boundary point k = (0, 0, 0.5)", "band_gap_with_spin_orbit_eV": 2.57}, "structure": {"cell": {"a": 11.495, "b": 14.403, "c": 4.105}, "sites": [["C", "2a", 0, 0, 0.1852], ["C", "4c", -0.0002, 0.2819, 0.7471], ["C", "4c", -0.0015, 0.3643, 0.9212], ["C", "4c", 0.1055, 0.1404, 0.5429], ["C", "4c", 0.1025, 0.2297, 0.7181], ["C", "4c", 0.0997, 0.3969, 0.0672], ["C", "4c", 0.2042, 0.2643, 0.8632], ["C", "4c", 0.2028, 0.3472, 0.0343], ["H", "4c", 0.0824, 0.5976, 0.9431], ["H", "4c", 0.0802, 0.7407, 0.632], ["H", "4c", 0.0771, 0.0119, 0.036], ["H", "4c", 0.0987, 0.4604, 0.2091], ["H", "4c", 0.2183, 0.8729, 0.8527], ["H", "4c", 0.2163, 0.7245, 0.1586], ["S", "4c", 0.0316, 0.8966, 0.4123], ["S", "4c", 0.2246, 0.0786, 0.4847]], "relaxed_in": "r²SCAN+rVV10", "starting_structure": "a measured one from the Crystallography Open Database"}, "ground_state": {"method": "r²SCAN+rVV10", "program": "dft", "energy_above_hull_meV_per_atom": 175, "band_gap_eV": 1.75, "magnetic_order": "none"}, "notes_on_the_results": {"notes": ["Spin–orbit coupling doesn't change the gap in r²SCAN on this structure, and so is taken not to change HSE06's.", "The remaining notes are on the crystal's structure and ground state.", "Its volume ends 6% smaller than in the measured structure from which it began. The calculation leaves out thermal and zero-point expansion."]}, "run_times": {"this_property": ["HSE06 single point with band energies (62 atoms, 12 k-points, bands at 4 k-points): 47 s on 32 vCPUs (Intel Xeon).", "r²SCAN single point (62 atoms, 12 k-points): 63 s on 4 vCPUs (Intel Xeon).", "r²SCAN single point (62 atoms, 56 k-points): 21 s on 16 vCPUs (Intel Xeon).", "r²SCAN single point with band energies, 3 runs (62 atoms, 12 k-points): from 11 s (bands at 13 k-points) to 41 s (bands at 46 k-points) on 16 vCPUs, summing to 69 s.", "r²SCAN+SOC single point with band energies (62 atoms, 12 k-points, with a search for the band edges over many further k-points): 4.3 min on 16 vCPUs (Intel Xeon).", "Together these used 2.0 vCPU-hours.", "Of these, the runs added for a study of the band edges with spin–orbit coupling (methods run: r²SCAN, r²SCAN+SOC) used 97 vCPU-minutes.", "A calculation may also rest on runs that weren't added for it."]}}